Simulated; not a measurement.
{"formula": "Tl2Cu3FeTe4", "space_group": "C222", "property": "refractive index and optical absorption", "method": {"name": "r²SCAN+rVV10 by independent particles, moved to HSE06's gap, without excitons, local fields, phonons or spin–orbit coupling", "program": "dft", "known_error": "In our test on PbTe, whose gap spin–orbit coupling nearly closes, this method falsely made it a solar cell of 28% efficiency."}, "notes": ["Spin–orbit coupling, which is left out, may change the gap and this spectrum.", "HSE06 can open a false gap in a magnetic chalcogenide, pnictide or intermetallic compound of V, Cr, Fe, Co or Ni that is really a metal, or make a real gap far too wide: in one of our tests three times the measured one.", "The onsets share the error of HSE06's gap. In our tests on 44 magnetic insulators of 3d metals, HSE06 missed the measured gap, mostly an edge of absorption, by 0.7 eV on average, and was usually too wide.", "The remaining notes are on the crystal's structure and ground state.", "r²SCAN+rVV10 can choose the wrong magnetic order, or give one to a crystal that really has none.", "r²SCAN puts the magnetic metals Cr, Fe and Co too low in energy beside many of their compounds, so this crystal's energy above the hull may be too high."], "caution": "Some of these results are doubtful; see the notes after them.", "structure": {"cell": {"a": 5.769, "b": 14.862, "c": 5.813}, "sites": [["Tl", "4k", 0.25, 0.25, 0.2536], ["Cu", "2a", 0, 0, 0], ["Cu", "2b", 0, 0.5, 0], ["Cu", "2c", 0.5, 0, 0.5], ["Fe", "2d", 0, 0, 0.5], ["Te", "8l", 0.2477, 0.1099, 0.7485]], "relaxed_in": "r²SCAN+rVV10", "starting_structure": "a calculated one from the Materials Project"}, "values": {"refractive_index_at_long_wavelengths": 4.02, "electronic_permittivity": 16.2, "refractive_index_at_589_nm": 3.1, "refractive_index_at_589_nm_by_polarisation": {"along a": 3.05, "along b": 3.53, "along c": 2.75}, "birefringence_at_long_wavelengths": 0.351, "birefringence_at_589_nm": 0.783, "abbe_number": null, "onset_of_direct_absorption_at_1_per_μm_eV": 0.9, "onset_above_band_gap_eV": 0.31, "onset_of_direct_absorption_at_10_per_μm_eV": 1.2, "direct_absorption_at_589_nm_per_μm": 40, "efficiency_of_an_ideal_solar_cell_0.5_μm_thick_by_direct_absorption_percent": 15.1}, "ground_state": {"method": "r²SCAN+rVV10", "program": "dft", "energy_above_hull_meV_per_atom": 2, "magnetic_order": "antiferromagnetic"}, "notes_on_the_results": {"notes": ["Spin–orbit coupling takes much of r²SCAN+rVV10's gap, so this spectrum, which lacks it, may be far from the real one.", "Every transition is moved up by 0.50 eV, which makes the least direct gap 0.81 eV, as in HSE06. The band gap in HSE06 is 0.59 eV, and without phonons nothing is absorbed between the two.", "The transition across r²SCAN+rVV10's least direct gap is weak: its Kane energy 2|p|²/m is 0.19 eV, as a mean over polarisations (0.00 along a, 0.00 along b and 0.58 along c). The first transition at that point whose mean Kane energy is 1 eV or more lies 1.57 eV higher.", "Some polarisation reaches 1 per μm at 0.82 eV, and at 0.95 eV all of them do, a spread of 0.13 eV. By axis, it is first reached at 0.95 eV along a, 0.94 eV along b and 0.82 eV along c.", "Up to 8 eV, the mean ε₂, smoothed by 0.1 eV, has peaks of 18 at 1.6 eV, 14 at 3.9 eV and 9.6 at 6.1 eV.", "Light of 589 nm lies above the direct gap, so the index there is the real part of a complex one, which we haven't tested and which can change fast with the wavelength. The mean index doesn't rise from 656 nm to 486, where it is 3.52 and 3.18, so it has no Abbe number.", "Sunlight (AM1.5G) offers 62.9 mA/cm² above the band gap of 0.59 eV, of which a film 500 nm thick on a mirror, with no reflection at its front, absorbs 52.2 by direct transitions. With only the radiative loss of a perfect absorber with that gap, a film's efficiency would be 15.1%. That is as uncertain as the absorption near the edge.", "The shift exceeds the gap that it corrects, so the strength of the absorption near the edge is uncertain. Where that absorption is strong, the index is uncertain too, even at long wavelengths. In a magnet one shift for all transitions is crude, and those within an ion's own shell, which colour many such crystals, are missing. With Tl, spin–orbit coupling could lower the edge by anything from almost nothing to about 1.2 eV, and no value from this spectrum is corrected for that. If p, d or f levels of Tl and Te form a band edge, spin–orbit coupling mixes them, which can brighten a weak or forbidden transition, though not one that parity forbids, and can shrink the spread between polarisations.", "The remaining notes are on the crystal's structure and ground state.", "Learned potentials relaxed some other structures of this formula and put them higher, and DFT didn't calculate them, so one may still be lower.", "Calculated moments can open a gap as narrow as this crystal's in one that is really a metal, as r²SCAN's do in TaSe₂, though a real gap may also be wider."]}, "run_times": {"this_property": ["HSE06 single point with band energies, 3 runs (20 atoms, 24 k-points, spin-polarised): from 3.1 min (bands at 3 k-points) to 4.4 min (bands at 5 k-points) on 32 vCPUs (Intel Xeon), summing to 12 min.", "PBEsol+U single point, 2 runs (20 atoms, 9 k-points, spin-polarised): 19 to 38 s each on 4 vCPUs (Intel Xeon).", "PBEsol+U search for the lowest filling of the orbitals (20 atoms, 9 k-points, spin-polarised, light settings): 8.0 min on 4 vCPUs (Intel Xeon).", "r²SCAN+rVV10 single point with independent-particle optics (20 atoms, 80 k-points, 20-point k-mesh for the optics, 264 bands, k·p interpolation between the k-points, spin-polarised): 3.1 min on 16 vCPUs (Intel Xeon).", "r²SCAN+rVV10 single point with independent-particle optics (20 atoms, 80 k-points, 1 k-point for the optics, 36 empty bands, spin-polarised): 4.0 min on 16 vCPUs (Intel Xeon).", "Together these used 8.7 vCPU-hours."]}}